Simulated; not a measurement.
{"material": "amorphous SiO₂/largely crystalline HfO₂ with an oxide layer of 50% B and 50% Ba, at 10.9×10¹⁴ cations/cm²", "family": "thinner and thicker dipole layers between amorphous silica and largely crystalline hafnia", "design": {"dopant": "B", "codopant": "Ba", "share": 50, "cations": 12}, "added_cations_1e14_per_cm2": {"B": 5.44, "Ba": 5.44}, "method": "Learned potentials made this structure. NEP89 quenched the two films, and PET-MAD relaxed them, and then, with every mass set to 25 u, melted the middle of the stack at 5000 K, held it at 3200 K for 4.5 ps, cooled it to 1400 K in 9 ps and then to 100 K, and relaxed it. r²SCAN at 500 eV (PAW, Γ point, dipole correction) then relaxed it for up to 12 steps, towards 0.12 eV/Å. Atoms tagged 0 stayed where the potentials put them, and those tagged 2 moved as one body. The undoped stacks' and crystalline oxides' values were calculated beforehand in the DFT code, with the same PAW files. A threshold shift is the vacuum step of a blank, which is the same stack with a layer of HfO₂, less this stack's. The blank's layer has as many cations as this one. What HSE06 adds to the blank is taken from a blank with eight. No cell was tested for whether bonds still join the silica to the hafnia.", "check_against_measurements": "At this dose the method failed its check. With La, Al and Y, mean shifts from the blank were 0.37 V off, where predicting no shift gives 0.29, though the three came out in the measured order. From the stack with no layer, which wasn't the check's zero, they were 0.20 V off. The measured values were interpolated or scaled from other doses, and the other elements and quantities are unchecked at this one. No measured shift was compared for B. No measured shift was compared for Ba.", "limits": "There is no silicon channel, gate metal or fixed charge, and the layer was put at the interface by hand. The potentials have no explicit long-range electrostatics. PET-MAD's energies favour large dipoles more than r²SCAN's do, so it probably exaggerates differences between layers. The slab's free faces can set its gap. The melt's height is fixed by an assumed volume for each oxide, which the added thickness mostly repeats.", "note": "This is one small glass. Its step scatters from glass to glass by 0.6 to 1.2 V, depending on the layer, so only the mean of many is a prediction. A state's shares are as the DFT code divides it among the atoms, and another division would give other shares.", "zero_of_the_shifts": "The blank only adds HfO₂ to HfO₂, which should shift nothing, yet its vacuum step lies 0.41 ± 0.05 V from that of the stack with no layer, for an unknown cause. So the zero of these shifts is unsure by about that much, and those from the blank were mostly more negative than the measured ones.", "threshold_shift_of_all_cells_V": {"mean": -1.171, "standard_error": 0.091, "cells": 126, "mean_from_the_stack_with_no_layer": -0.758}, "r2SCAN": {"vacuum_step_hafnia_less_silica_eV": -0.427, "slab_gap_eV": 3.842, "highest_filled_state_shares": {"O": 0.92, "Si": 0.0, "Hf": 0.04, "B": 0.0, "Ba": 0.04}, "lowest_empty_state_shares": {"O": 0.45, "Si": 0.01, "Hf": 0.47, "B": 0.01, "Ba": 0.06}, "threshold_shift_V": -0.858, "largest_force_left_eV_per_angstrom": 0.058, "dopants": {"B": {"effective_coordination_number": 2.94, "oxygen_bond_angstrom": 1.37, "share_of_its_oxygens_on_Si": 0.24, "share_of_its_oxygens_on_Hf": 0.65}, "Ba": {"effective_coordination_number": 6.27, "oxygen_bond_angstrom": 2.76, "share_of_its_oxygens_on_Si": 0.18, "share_of_its_oxygens_on_Hf": 0.76}}, "Si_O_Si_bridges": 45, "oxygens_on_one_Si": 6, "O_O_bonds": 0}, "structure_from_the_learned_potentials": {"cell_angstrom": [10.5, 10.5, 31.0], "elements": "O O Si Si Si Si O Si O O O Si O O O O O O O O Si Si Si Si O O O O O O O Si O O O O O O Si O Si O O O Si Si Si Si O O Si Si Si O O O Si O O O O O O Si Si Si O O O O O O Hf O O O Hf O Hf O O Hf Hf O Hf O O O O Hf O Hf Hf O O O O O O O O O O O O O O O O Hf O O Hf Hf O Hf O O O O Hf Hf Hf O Hf Hf Hf Hf O O O O O O Hf O O O O Hf Hf O O Hf B O Ba Ba B O B Ba O Ba B B O O O O Ba O O O B O O Ba O O O", "tags": "010000111110011101010010010000100010011011011011111011111011000100110000112111222221222122211122112221212111111212222112121212211211222112112121111111111111111111111111111", "positions_angstrom": [[1.488, 1.186, 7.168], [3.715, 1.166, 10.454], [5.208, 3.607, 6.512], [2.001, 6.512, 8.733], [0.108, 1.765, 7.863], [2.524, 10.424, 6.942], [8.11, 2.24, 10.033], [7.9, 1.366, 11.383], [4.058, 2.23, 12.814], [3.108, 10.349, 12.721], [5.332, 6.88, 12.125], [10.142, 4.735, 8.163], [2.964, 9.984, 8.461], [8.54, 6.353, 12.408], [5.228, 9.397, 9.924], [6.792, 2.089, 12.315], [0.076, 7.246, 5.369], [0.439, 5.568, 11.483], [6.92, 10.474, 6.381], [9.3, 8.799, 12.576], [5.449, 0.636, 6.715], [6.545, 5.991, 6.654], [5.596, 2.818, 13.166], [3.738, 6.014, 6.377], [5.057, 3.62, 8.129], [6.722, 4.283, 10.322], [7.717, 6.801, 5.898], [5.443, 2.107, 6.035], [2.614, 6.814, 5.545], [1.752, 9.341, 6.01], [2.226, 7.079, 10.208], [5.653, 4.68, 9.192], [9.348, 0.839, 7.353], [1.266, 7.563, 7.737], [7.46, 7.999, 10.678], [9.539, 5.99, 7.342], [3.376, 6.123, 7.962], [1.319, 7.769, 12.543], [8.242, 3.806, 10.415], [9.103, 8.836, 6.484], [0.364, 9.104, 12.423], [0.638, 9.951, 11.06], [10.342, 3.314, 7.382], [0.277, 1.613, 9.486], [4.571, 5.491, 11.831], [9.23, 7.217, 6.298], [3.101, 1.289, 11.947], [8.023, 7.847, 12.191], [4.476, 5.167, 10.238], [9.108, 4.574, 9.346], [0.323, 1.066, 11.014], [4.172, 0.146, 9.34], [1.74, 6.482, 11.625], [5.321, 4.376, 12.724], [4.902, 7.465, 14.425], [0.953, 9.95, 13.705], [9.716, 5.231, 12.536], [7.96, 9.428, 8.578], [1.57, 1.806, 11.783], [7.312, 10.458, 10.982], [6.523, 4.466, 6.086], [3.907, 4.44, 5.949], [3.986, 0.092, 6.195], [6.901, 9.327, 9.902], [1.427, 7.761, 6.12], [8.323, 10.082, 7.151], [1.461, 8.7, 16.587], [2.994, 5.713, 12.347], [5.176, 6.732, 6.187], [1.083, 5.178, 8.773], [6.45, 5.825, 8.305], [5.37, 0.556, 8.334], [8.862, 4.254, 20.367], [5.975, 3.268, 17.571], [7.509, 4.254, 23.809], [1.619, 9.882, 19.204], [6.924, 1.433, 18.109], [9.299, 5.731, 21.827], [7.51, 8.035, 25.188], [0.514, 6.788, 23.607], [4.009, 4.26, 23.819], [5.76, 5.37, 24.092], [4.007, 8.038, 25.194], [2.28, 0.453, 16.767], [5.76, 0.126, 24.101], [0.509, 4.259, 23.818], [9.259, 1.489, 25.581], [1.147, 3.656, 17.077], [2.258, 1.494, 25.588], [4.009, 2.79, 25.212], [5.759, 1.491, 25.578], [0.65, 9.818, 21.001], [7.77, 1.482, 21.433], [2.628, 3.032, 21.412], [2.259, 9.186, 25.625], [2.259, 3.938, 25.631], [3.671, 8.587, 18.268], [4.359, 0.328, 20.357], [9.256, 3.934, 25.63], [0.512, 9.513, 23.808], [4.002, 1.541, 23.625], [4.376, 4.568, 19.695], [2.258, 6.744, 25.572], [3.798, 5.103, 17.221], [7.508, 1.536, 23.623], [7.384, 5.31, 19.519], [2.442, 6.452, 19.776], [5.311, 5.566, 21.982], [5.832, 2.622, 14.702], [5.663, 5.269, 18.275], [8.204, 2.415, 19.555], [3.997, 6.789, 23.608], [3.33, 0.564, 18.677], [0.511, 8.036, 25.193], [5.761, 9.182, 25.62], [2.259, 0.132, 24.106], [7.509, 9.509, 23.802], [1.984, 8.15, 21.667], [6.095, 10.479, 21.999], [4.007, 9.513, 23.808], [1.663, 7.903, 18.551], [0.509, 2.789, 25.213], [4.491, 3.736, 21.487], [9.26, 6.739, 25.56], [0.894, 2.259, 21.707], [9.259, 5.37, 24.092], [2.259, 5.376, 24.097], [3.648, 6.986, 21.518], [6.738, 0.31, 19.881], [5.762, 3.936, 25.631], [0.28, 1.23, 20.192], [1.903, 0.42, 22.022], [5.757, 6.742, 25.559], [0.511, 1.541, 23.626], [7.509, 2.787, 25.209], [2.343, 5.487, 22.045], [9.244, 10.404, 21.888], [9.258, 9.179, 25.618], [0.021, 7.891, 20.008], [0.677, 6.392, 21.272], [9.261, 0.126, 24.101], [7.946, 0.156, 17.156], [7.507, 6.783, 23.604], [2.26, 4.539, 18.441], [4.745, 7.971, 18.859], [10.32, 5.13, 13.99], [9.688, 5.166, 16.349], [3.76, 2.636, 16.002], [5.618, 0.179, 20.74], [9.455, 1.217, 11.895], [2.335, 9.979, 13.781], [2.618, 6.606, 15.18], [2.873, 2.444, 18.633], [10.388, 1.416, 17.626], [5.646, 7.489, 13.328], [2.168, 9.758, 16.154], [5.677, 7.331, 18.084], [6.157, 2.706, 21.432], [6.877, 8.194, 13.325], [0.291, 4.686, 19.921], [7.482, 7.756, 21.196], [8.171, 2.94, 16.825], [8.941, 3.947, 11.869], [2.935, 9.626, 14.954], [7.097, 3.754, 16.843], [1.254, 6.264, 17.51], [4.908, 7.928, 20.237], [6.148, 9.17, 16.003], [5.066, 0.657, 17.582], [9.284, 2.903, 21.84], [7.01, 5.1, 16.623]]}, "structure_after_r2SCAN": {"cell_angstrom": [10.5, 10.5, 31.0], "elements": "O O Si Si Si Si O Si O O O Si O O O O O O O O Si Si Si Si O O O O O O O Si O O O O O O Si O Si O O O Si Si Si Si O O Si Si Si O O O Si O O O O O O Si Si Si O O O O O O Hf O O O Hf O Hf O O Hf Hf O Hf O O O O Hf O Hf Hf O O O O O O O O O O O O O O O O Hf O O Hf Hf O Hf O O O O Hf Hf Hf O Hf Hf Hf Hf O O O O O O Hf O O O O Hf Hf O O Hf B O Ba Ba B O B Ba O Ba B B O O O O Ba O O O B O O Ba O O O", "tags": "010000111110011101010010010000100010011011011011111011111011000100110000112111222221222122211122112221212111111212222112121212211211222112112121111111111111111111111111111", "positions_angstrom": [[1.488, 1.186, 7.168], [3.696, 1.134, 10.472], [5.208, 3.607, 6.512], [2.001, 6.512, 8.733], [0.108, 1.765, 7.863], [2.524, 10.424, 6.942], [8.029, 2.256, 10.079], [7.83, 1.382, 11.43], [3.981, 2.156, 12.844], [3.031, 10.279, 12.714], [5.269, 6.83, 12.071], [10.142, 4.735, 8.163], [2.964, 9.984, 8.461], [8.457, 6.342, 12.467], [5.22, 9.394, 9.913], [6.73, 2.071, 12.403], [0.076, 7.246, 5.369], [0.345, 5.644, 11.426], [6.92, 10.474, 6.381], [9.203, 8.788, 12.601], [5.449, 0.636, 6.715], [6.545, 5.991, 6.654], [5.489, 2.797, 13.218], [3.738, 6.014, 6.377], [5.057, 3.62, 8.129], [6.72, 4.336, 10.338], [7.717, 6.801, 5.898], [5.443, 2.107, 6.035], [2.614, 6.814, 5.545], [1.752, 9.341, 6.01], [2.207, 7.105, 10.198], [5.653, 4.68, 9.192], [9.348, 0.839, 7.353], [1.266, 7.563, 7.737], [7.434, 7.999, 10.689], [9.539, 5.99, 7.342], [3.376, 6.123, 7.962], [1.246, 7.793, 12.518], [8.227, 3.82, 10.431], [9.103, 8.836, 6.484], [0.258, 9.104, 12.406], [0.51, 9.934, 11.026], [10.342, 3.314, 7.382], [0.233, 1.623, 9.488], [4.484, 5.453, 11.801], [9.23, 7.217, 6.298], [3.047, 1.224, 11.955], [7.922, 7.831, 12.23], [4.433, 5.126, 10.204], [9.102, 4.54, 9.336], [0.252, 1.058, 11.012], [4.172, 0.146, 9.34], [1.678, 6.509, 11.603], [5.208, 4.32, 12.683], [4.702, 7.404, 14.343], [0.848, 9.981, 13.657], [9.685, 5.268, 12.533], [7.96, 9.428, 8.578], [1.522, 1.755, 11.779], [7.276, 10.468, 10.99], [6.523, 4.466, 6.086], [3.907, 4.44, 5.949], [3.986, 0.092, 6.195], [6.894, 9.329, 9.908], [1.427, 7.761, 6.12], [8.323, 10.082, 7.151], [1.134, 8.644, 16.472], [2.903, 5.683, 12.3], [5.176, 6.732, 6.187], [1.083, 5.178, 8.773], [6.45, 5.825, 8.305], [5.37, 0.556, 8.334], [8.364, 4.239, 20.342], [5.542, 3.255, 17.553], [6.966, 4.231, 23.782], [1.115, 9.874, 19.113], [6.472, 1.412, 18.101], [8.79, 5.71, 21.792], [6.967, 8.012, 25.161], [-0.028, 6.766, 23.58], [3.467, 4.237, 23.792], [5.218, 5.348, 24.066], [3.465, 8.015, 25.167], [1.878, 0.425, 16.662], [5.217, 0.104, 24.074], [-0.033, 4.236, 23.792], [8.717, 1.466, 25.554], [0.711, 3.618, 17.044], [1.716, 1.471, 25.561], [3.467, 2.767, 25.185], [5.217, 1.468, 25.552], [0.119, 9.806, 20.915], [7.222, 1.469, 21.422], [2.059, 3.029, 21.342], [1.717, 9.163, 25.598], [1.717, 3.916, 25.605], [3.21, 8.563, 18.242], [3.834, 0.25, 20.309], [8.713, 3.912, 25.603], [-0.03, 9.49, 23.782], [3.459, 1.518, 23.598], [3.86, 4.537, 19.649], [1.715, 6.721, 25.545], [3.346, 5.046, 17.164], [6.965, 1.514, 23.596], [6.866, 5.296, 19.535], [1.951, 6.444, 19.734], [4.762, 5.536, 21.952], [5.636, 2.664, 14.768], [5.206, 5.223, 18.274], [7.661, 2.41, 19.562], [3.455, 6.766, 23.581], [2.861, 0.53, 18.614], [-0.031, 8.013, 25.166], [5.219, 9.159, 25.593], [1.717, 0.109, 24.079], [6.967, 9.486, 23.775], [1.459, 8.139, 21.618], [5.556, 10.439, 21.972], [3.465, 9.49, 23.782], [1.193, 7.878, 18.49], [-0.033, 2.766, 25.186], [3.931, 3.713, 21.465], [8.718, 6.716, 25.533], [0.344, 2.223, 21.672], [8.717, 5.347, 24.065], [1.716, 5.353, 24.07], [3.128, 6.979, 21.5], [6.214, 0.294, 19.858], [5.22, 3.913, 25.604], [-0.252, 1.219, 20.129], [1.337, 0.392, 21.984], [5.215, 6.719, 25.532], [-0.031, 1.518, 23.599], [6.967, 2.764, 25.182], [1.819, 5.482, 22.008], [8.713, 10.388, 21.845], [8.716, 9.157, 25.591], [-0.476, 7.877, 19.938], [0.165, 6.376, 21.219], [8.718, 0.103, 24.075], [7.501, 0.109, 17.193], [6.965, 6.76, 23.578], [1.81, 4.509, 18.412], [4.272, 7.93, 18.839], [10.351, 5.18, 13.964], [9.294, 5.106, 16.253], [3.39, 2.612, 15.943], [5.093, 0.141, 20.71], [9.4, 1.243, 11.911], [2.229, 9.932, 13.766], [2.328, 6.532, 15.182], [2.437, 2.407, 18.568], [9.961, 1.37, 17.559], [5.506, 7.442, 13.295], [1.85, 9.711, 16.088], [5.198, 7.292, 18.05], [5.575, 2.662, 21.411], [6.743, 8.155, 13.329], [-0.222, 4.676, 19.867], [6.985, 7.752, 21.178], [7.764, 2.932, 16.849], [8.93, 3.965, 11.879], [2.758, 9.566, 14.965], [6.684, 3.744, 16.839], [0.795, 6.236, 17.456], [4.424, 7.874, 20.21], [5.689, 9.153, 16.031], [4.615, 0.647, 17.536], [8.754, 2.883, 21.819], [6.601, 5.09, 16.63]]}, "run_times": ["melt and quench of 2 cells with the learned potential PET-MAD, 64 runs (171 atoms): 2,115 to 7,243 s each on 4 vCPUs (AMD EPYC, Intel Xeon).", "r²SCAN relaxation, 126 runs (171 atoms): 145 to 894 s each on 16 vCPUs (AMD EPYC, Intel Xeon).", "HSE06 single point, 4 runs (171 atoms): 556 to 896 s each on 16 vCPUs (AMD EPYC, Intel Xeon)."]}